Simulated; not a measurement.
{"material": "AuSn₂ with Co on 1 of 8 Au sites and Pb on 6 of 16 Sn sites", "family": "alloyed compounds of solder joints and wire bonds", "design": {"compound": "AuSn2", "pad_additive": "Co", "pad_percent": 10, "solder_additive": "Pb", "solder_percent": 40}, "formula": "Au7CoSn10Pb6", "started_from": "a measured structure of the plain compound (Zeitschrift für Naturforschung B 61, 108, 2006; Crystallography Open Database 7209398)", "space_group_of_that_start": "Pbca", "method": "r²SCAN, at 0 K, with the cell and atoms relaxed and without spin–orbit coupling", "check_against_measurements": {"summary": "For plain compounds the change of volume passed its check against diffraction, where differences between two missed by 1.6 percentage points (root mean square, 106 crystals), or 2.1 for those of Fe and Co (19). So did an additive's effect on it in alloys without Fe or Co, missing by 0.8 in 10 series. The heat was compared with calorimetry on 52 crystals, and on 11 additions, whose effects it missed by 3.7 kJ for each mole of atoms, against a bar of 2.5, and the energy above rivals is unchecked.", "properties": {"change of volume": {"bar": "missed, with an error in an additive's effect of 1.01 percentage points in alloys with Fe or Co, the only ones that missed, against a bar of 1 and 1.7 for predicting no change", "least_change_taken_as_resolved": "2.2 percentage points"}, "heat of reaction": {"bar": "missed, with an error in a change of 11 kJ for each mole of atoms, against a bar of 8 and 27 for predicting no change", "least_change_taken_as_resolved": "11.1 kJ/mol of atoms"}}}, "warnings": "The compound is in the lowest of the ordered structures that were tried, which isn't always the one that is known, and it may form only when hot or under pressure. Most measured compounds of Cu, Ni, Fe and Co give out more heat than is calculated, so a positive heat needn't mean that one doesn't form. The rivals are the elements and a list of binary compounds, calculated in the same way, with no solid solutions or ternary compounds. Phonons aren't tested.", "volume_change_on_forming_from_the_solid_elements_percent": 2.42, "heat_of_formation_kJ_per_mole_of_atoms": -7.93, "energy_above_its_rivals_kJ_per_mole_of_atoms": 4.47, "rivals_lowest_mixture_by_shares_of_the_atoms": {"Co": 0.042, "Pb": 0.25, "AuSn": 0.333, "AuSn2": 0.375}, "largest_move_of_an_atom_on_relaxing_angstrom": 0.58, "largest_strain_of_the_cells_shape_percent": 6.0, "passes_the_test_of_stability": true, "test_of_stability": "On relaxing, no atom moves by over 0.6 Å and the cell's shape strains by at most 12%. The crystal also lies at most 5 kJ for each mole of atoms above its rivals, or, if the compound without additives already lies above its own rivals, at most 5 kJ more than that.", "volume_cubic_angstrom_per_atom": 25.433, "density_g_per_cm3": 10.523, "structure_before_relaxing": {"cell_angstrom": [[7.0564, 0.0, 0.0], [0.0, 7.172, 0.0], [0.0, 0.0, 12.0434]], "symbols": ["Au", "Au", "Au", "Au", "Au", "Au", "Au", "Co", "Sn", "Sn", "Sn", "Sn", "Sn", "Sn", "Sn", "Pb", "Sn", "Sn", "Sn", "Pb", "Pb", "Pb", "Pb", "Pb"], "fractional_positions": [[0.0118, 0.1081, 0.1165], [0.9882, 0.8919, 0.8835], [0.4882, 0.8919, 0.6165], [0.5118, 0.1081, 0.3835], [0.5118, 0.3919, 0.8835], [0.4882, 0.6081, 0.1165], [0.9882, 0.6081, 0.3835], [0.0118, 0.3919, 0.6165], [0.1291, 0.0278, 0.6723], [0.8709, 0.9722, 0.3277], [0.3709, 0.9722, 0.1723], [0.6291, 0.0278, 0.8277], [0.6291, 0.4722, 0.3277], [0.3709, 0.5278, 0.6723], [0.8709, 0.5278, 0.8277], [0.1291, 0.4722, 0.1723], [0.1474, 0.2488, 0.4106], [0.8526, 0.7512, 0.5894], [0.3526, 0.7512, 0.9106], [0.6474, 0.2488, 0.0894], [0.6474, 0.2512, 0.5894], [0.3526, 0.7488, 0.4106], [0.8526, 0.7488, 0.0894], [0.1474, 0.2512, 0.9106]]}, "structure_after_relaxing": {"cell_angstrom": [[6.8106, 0.0979, 0.003], [0.0966, 7.0806, 0.1715], [-0.0021, 0.3052, 12.6675]], "symbols": ["Au", "Au", "Au", "Au", "Au", "Au", "Au", "Co", "Sn", "Sn", "Sn", "Sn", "Sn", "Sn", "Sn", "Pb", "Sn", "Sn", "Sn", "Pb", "Pb", "Pb", "Pb", "Pb"], "fractional_positions": [[0.01606, 0.10554, 0.13987], [0.99482, 0.84583, 0.84933], [0.48521, 0.89556, 0.62705], [0.50755, 0.13419, 0.37749], [0.52249, 0.36381, 0.85262], [0.47497, 0.63345, 0.1238], [0.96511, 0.61828, 0.40392], [0.0121, 0.4113, 0.60894], [0.1184, 0.06842, 0.66929], [0.88195, 0.98984, 0.33745], [0.39013, 0.98829, 0.18652], [0.61605, -0.00922, 0.822], [0.62498, 0.49006, 0.31467], [0.34025, 0.52612, 0.66745], [0.8998, 0.47206, 0.79854], [0.10707, 0.47933, 0.19803], [0.13812, 0.26067, 0.44027], [0.86639, 0.75271, 0.59926], [0.35852, 0.70378, 0.9167], [0.64673, 0.27092, 0.07049], [0.66515, 0.2693, 0.57853], [0.35568, 0.76206, 0.42711], [0.85383, 0.77447, 0.06027], [0.15857, 0.1932, 0.93036]]}, "additives_sites": "One ordered arrangement, the lowest that the learned potential PET-MAD found on relaxing candidates. It also gave the starting volume.", "run_times": ["search of arrangements with the learned potential PET-MAD (24 atoms): 199 s on 16 vCPUs (Intel Xeon).", "r²SCAN relaxation of the cell (24 atoms): 4,981 s on 16 vCPUs (AMD EPYC).", "r²SCAN relaxation of the cell (24 atoms): 2,377 s on 60 vCPUs (AMD EPYC).", "r²SCAN bands in the DFT code (24 atoms): 98 s on 60 vCPUs (AMD EPYC)."]}